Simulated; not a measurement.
{"material": "amorphous InGaZnO₄", "defect": "Tl in place of In", "method": "These results are calculated by density functional theory, in the hybrid HSE06 unless a key names another functional. The film is modelled by 6 periodic cells, with no surface, which were chosen from 8 for a low energy and a wide gap. First the learned potential PET-MAD-S 1.6 quenched them from the melt at about 60 K/ps, with springs to keep hot anions from pairing. r²SCAN then aged each by keeping whichever of over 100 local disturbances lowered it, and r²SCAN+rVV10 relaxed it to zero stress. Plain r²SCAN then relaxed its atoms once more. Each site is a random In atom of a cell. The film only relaxes about the defect, and isn't melted or annealed with it, so an impurity that was there during growth may be bonded otherwise. Our plane-wave PAW DFT code relaxed each charge at fixed volume and spin, first in r²SCAN (500 eV) from distorted starts and from the neighbouring charges' structures, and then in HSE06 (450 eV) from the best of those, at the k-point (¼, ¼, ¼), with Γ too for the band edges. Spin–orbit coupling and zero-point motion are left out. Charged cells have Kumagai and Oba's correction, and vertical levels that of Gake et al., both in our own code, with the film's dielectric constants from perturbation theory in r²SCAN, at Γ in one to three of its cells.", "known_error": "In our tests, mostly on vacancies, H and main-group guests in oxides and nitrides, a site's thermodynamic level in HSE06 moved by 0.05 eV in VASP at the same structures (root mean square), by 0.2 in a cell four times as large, and by 0.2 with 60% more starts, which moved a mean of six sites by 0.1. Most hardly moved, and a few by 1 eV or more. Those starts moved HSE06's vertical levels by 0.4 eV, and formation energies in both HSE06 and r²SCAN by 0.2, apart from two sites in Si₃N₄. Where we compared them, HSE06's gaps of such cells lay from about 1.5 eV under measured ones (SiO₂ and AlN) to about 1 over (Nb₂O₅), so whether a level near an edge is in a real film's gap isn't settled.", "check_against_measurements": "In HSE06, eleven vertical levels in amorphous oxides were 0.9 eV from measured absorption, photoemission and detrapping energies (root mean square), which misses our bar of 0.6, though an absorption also has the attraction that these leave out. The error in a change was 1.2 eV, against 2.1 for predicting none. HSE06's thermodynamic levels in two silicate glasses failed against redox potentials in melts: under 80% of pairs were in order, and changes were worse than predicting none. A melt compensates each charge and these cells don't, and the errors follow the defect's charge, by about 1 eV for each unit.", "definitions": "A level is the Fermi level at which two relaxed charges are equal in energy, whatever barrier lies between them. A vertical level keeps the atoms of its first charge, and has no attraction between electron and hole. Each method's edges are its own highest filled and lowest empty levels of the same cell with nothing added. They can be tail states, and they and the film's own traps can lie on the miscoordinated atoms that a fast quench leaves. U is the level at which a charge gains an electron less that at which it loses one. It is given only at sites where every carrier is on or beside the defect, and the spin on the Tl changes in both steps with no bond between anions made or broken, so its mean needn't be the difference of the mean levels. A carrier counts as spread if under about half of it lies in a sphere of 15 atoms' volume. So small a cell can't hold a shallow, hydrogen-like state. A state with no unpaired electron is spin-restricted. Each method has its own state of each charge, which is the lowest that it found, except that one with a spread carrier has to be 0.7 eV lower to count, and one with a carrier trapped elsewhere 0.5 eV. Charges that weren't tried can be lower, as the film itself can trap further carriers. A bond is any contact within 0.45 Å of the covalent radii's sum that no third atom bridges at over 80°. Formation energies have the Fermi level at the method's own valence edge, and exchange atoms with hcp Tl and tetragonal In. They leave out what the glass itself gained, where undoing the defect shows a gain. If the Tl held all the change, its formal valence would be the charge plus 3. An atom's spin or share is that in its Voronoi cell.", "charges_tried": ["+1", "0", "−1", "−2"], "site": "4 of 6", "place_angstrom": [4.13, 5.8, 7.1], "bonds_of_the_In_that_was_there_in_r2scan": "O at 2.06, O at 2.07, O at 2.10, O at 2.12, O at 2.19 Å", "the_host_cells_atoms_by_number_of_bonds_in_r2scan": {"Ga": {"4": 9, "5": 5, "6": 1}, "In": {"5": 5, "6": 10}, "O": {"3": 24, "4": 36}, "Zn": {"4": 11, "5": 4}}, "structure_before_relaxing_made_from_the_r2scan_host": {"lattice_angstrom": [[10.903, -0.011, -0.027], [-0.012, 10.698, -0.102], [-0.027, -0.1, 10.955]], "positions_angstrom": {"Ga1": [5.69, 5.49, 4.15], "Ga2": [9.83, 1.01, 4.79], "Ga3": [9.52, 4.23, 11.1], "Ga4": [4.11, -0.54, 3.29], "Ga5": [3.78, 9.61, 0.17], "Ga6": [2.34, 6.7, 9.95], "Ga7": [9.78, 8.36, 5.24], "Ga8": [8.16, 7.44, -0.08], "Ga9": [10.02, 4.22, 5.88], "Ga10": [1.46, 1.82, 6.13], "Ga11": [1.55, 4.39, 7.52], "Ga12": [-0.01, 6.71, 0.47], "Ga13": [7.14, 2.9, 5.71], "Ga14": [5.01, 8.21, 5.47], "Ga15": [5.27, 1.11, 8.09], "In16": [8.59, 1.51, 8.51], "In17": [2.72, 9.09, 8.07], "In18": [6.26, 4.55, 12.26], "In19": [7.21, 10.22, 10.59], "In20": [3.75, 6.66, 1.92], "In21": [1.58, 0.93, 1.96], "In22": [7.14, 10.53, 5.3], "In23": [9.68, 1.56, 0.81], "In24": [7.26, 4.57, 8.95], "In25": [11.16, 9.44, 10.3], "In26": [0.88, 8.36, 2.6], "In27": [9.12, 5.59, 3.28], "In28": [4.2, 4.17, -1.23], "In29": [3.87, 2.98, 3.33], "O30": [9.85, 7.59, 10.16], "O31": [3.21, 2.49, 10.66], "O32": [10.76, 5.06, 7.33], "O33": [8.02, 0.63, 1.49], "O34": [9.54, 3.87, 1.92], "O35": [7.96, 1.67, 4.49], "O36": [6.08, 3.6, 10.45], "O37": [9.01, 0.54, 6.68], "O38": [3.69, 0.23, 8.37], "O39": [5.23, 7.38, 3.78], "O40": [9.3, 10.7, 9.89], "O41": [10.69, 9.85, 1.39], "O42": [1.63, 2.57, 7.81], "O43": [3.7, 7.79, 6.78], "O44": [4.45, 4.93, 2.85], "O45": [3.91, 9.66, 4.97], "O46": [2.21, 10.51, 0.02], "O47": [7.72, 8.63, 1.25], "O48": [5.56, 3.63, 4.93], "O49": [2.52, 4.99, 6.0], "O50": [9.61, 8.48, 7.1], "O51": [2.04, 9.99, 3.12], "O52": [8.32, 4.37, 5.25], "O53": [5.74, 2.71, 2.07], "O54": [2.07, 6.73, 3.03], "O55": [0.3, 5.04, -0.19], "O56": [-0.04, 4.95, 4.36], "O57": [3.71, 8.11, 9.82], "O58": [3.05, 5.4, 11.16], "O59": [10.59, 1.43, 3.07], "O60": [8.25, 6.23, 7.98], "O61": [0.65, 8.06, 4.85], "O62": [8.11, 5.48, 10.88], "O63": [6.79, 0.59, 8.94], "O64": [1.24, 7.59, 8.7], "O65": [5.65, 6.68, 0.85], "O66": [0.68, 2.01, 0.3], "O67": [3.73, 1.06, 2.41], "O68": [1.96, 3.17, 2.44], "O69": [5.79, 6.15, 5.9], "O70": [6.55, 8.85, 6.33], "O71": [7.79, 3.18, 7.49], "O72": [5.41, 5.67, 8.77], "O73": [10.7, 2.55, 5.58], "O74": [2.7, 5.26, 8.66], "O75": [1.02, 10.36, 8.58], "O76": [4.71, 2.93, 8.02], "O77": [8.9, 2.84, 10.13], "O78": [7.13, 5.43, 2.98], "O79": [0.73, 0.15, 5.84], "O80": [7.06, 8.27, 9.62], "O81": [9.15, 9.87, 4.26], "O82": [2.93, 2.13, 5.09], "O83": [6.08, 10.27, 3.39], "O84": [8.66, 7.05, 4.75], "O85": [10.09, 7.01, 2.05], "O86": [5.94, 1.32, 6.31], "O87": [4.17, 8.82, 1.79], "O88": [1.47, 7.77, 0.44], "O89": [5.23, 10.69, 0.02], "Zn90": [7.69, 8.19, 7.76], "Zn91": [10.29, 6.86, 8.16], "Zn92": [1.55, 6.1, 4.72], "Zn93": [0.2, 3.35, 3.21], "Zn94": [1.78, 3.77, 0.58], "Zn95": [10.51, 10.23, 7.29], "Zn96": [5.43, 7.18, 9.97], "Zn97": [4.33, 2.7, 6.2], "Zn98": [8.96, 9.74, 2.29], "Zn99": [1.98, 9.57, 5.04], "Zn100": [7.74, 6.07, 6.13], "Zn101": [6.83, 1.35, 2.84], "Zn102": [2.18, 1.23, 9.48], "Zn103": [4.72, 1.74, 0.7], "Zn104": [6.16, 8.3, 2.34], "Tl105": [4.13, 5.8, 7.1]}}, "gap_in_hse06_ev": 2.78, "gap_in_r2scan_ev": 1.63, "levels": [{"charges": "+1/0", "above_valence_edge_in_hse06_ev": 0.58, "below_conduction_edge_in_hse06_ev": 2.2, "above_valence_edge_in_r2scan_ev": -0.11, "notes_on_hse06": ["Here a carrier lies mainly on the film's atoms beyond the defect's first neighbours at charge +1, in a trap that the film has anyway or that the defect made."]}, {"charges": "0/−1", "above_valence_edge_in_hse06_ev": 3.28, "below_conduction_edge_in_hse06_ev": -0.49, "above_valence_edge_in_r2scan_ev": 2.28, "notes_on_hse06": ["Here it lies above the conduction edge, so charge −1 is at best metastable."]}, {"charges": "−1/−2", "above_valence_edge_in_hse06_ev": 2.91, "below_conduction_edge_in_hse06_ev": -0.13, "above_valence_edge_in_r2scan_ev": 2.07, "notes_on_hse06": ["Here it lies above the conduction edge, so charge −2 is at best metastable."]}, {"charges": "0/−2", "above_valence_edge_in_hse06_ev": 3.1, "below_conduction_edge_in_hse06_ev": -0.31, "above_valence_edge_in_r2scan_ev": 2.18, "notes_on_hse06": ["Here it lies above the conduction edge, so charge −2 is at best metastable."]}], "vertical_levels": [{"from_charge": "−1", "to_charge": "0", "above_valence_edge_in_hse06_ev": 2.28, "below_conduction_edge_in_hse06_ev": 0.5}, {"from_charge": "−2", "to_charge": "−1", "above_valence_edge_in_hse06_ev": 1.67, "below_conduction_edge_in_hse06_ev": 1.12}], "u_by_charge_in_hse06_ev": {"−1": -0.37}, "states_in_hse06": [{"charge": "+1", "unpaired_electrons": 1, "carriers": "some trapped elsewhere in the film", "lowest_of_the_charges_tried_at_fermi_levels": "below 0.58 eV", "formation_energy_in_r2scan_ev": 2.85, "correction_included_in_hse06_ev": 0.18, "bonds_of_the_added_Tl": "O at 2.13, O at 2.14, O at 2.14, O at 2.17, O at 2.31 Å", "atoms_with_most_spin": [{"atom": "O66", "spin": 0.71, "from_the_added_atom_angstrom": 6.7, "bonds": "In at 2.10, Zn at 2.16, In at 2.21 Å"}, {"atom": "O68", "spin": 0.26, "from_the_added_atom_angstrom": 5.8, "bonds": "Zn at 1.94, Zn at 1.96, In at 2.21, In at 2.36 Å"}], "other_minima": [{"uncorrected_energy_over_this_in_hse06_ev": 0.1, "unpaired_electrons": 1}, {"uncorrected_energy_over_this_in_hse06_ev": 0.57, "unpaired_electrons": 1}, {"uncorrected_energy_over_this_in_hse06_ev": 0.78, "unpaired_electrons": 1, "carriers": "on or beside the defect"}], "unpaired_electrons_tried_in_either_method": [1], "starts": {"HSE06": 4, "r²SCAN": 15}, "largest_force_ev_per_angstrom": 0.035, "relaxed_positions_of_atoms_that_moved_over_0.15_angstrom": {"In21": [1.52, 0.81, 2.04], "In23": [9.56, 1.69, 0.94], "O40": [9.36, 10.81, 10.02], "O66": [0.66, 2.15, 0.51], "O74": [2.66, 5.14, 8.74], "O76": [4.66, 2.79, 8.06], "Zn94": [1.89, 3.92, 0.56], "Zn102": [2.36, 1.21, 9.31]}}, {"charge": "0", "unpaired_electrons": 0, "lowest_of_the_charges_tried_at_fermi_levels": "above 0.58 eV", "formation_energy_in_r2scan_ev": 2.74, "bonds_of_the_added_Tl": "O at 2.13, O at 2.14, O at 2.14, O at 2.17, O at 2.29 Å", "unpaired_electrons_tried_in_either_method": [0], "starts": {"HSE06": 1, "r²SCAN": 8}, "largest_force_ev_per_angstrom": 0.019}, {"charge": "−1", "unpaired_electrons": 1, "carriers": "on or beside the defect", "formation_energy_in_r2scan_ev": 5.02, "correction_included_in_hse06_ev": 0.1, "bonds_of_the_added_Tl": "O at 2.21, O at 2.23, O at 2.27, O at 2.30, O at 2.47, Zn at 2.94 Å", "atoms_with_most_spin": [{"atom": "Tl105", "spin": 0.29}, {"atom": "O49", "spin": 0.18, "from_the_added_atom_angstrom": 2.3, "bonds": "Ga at 1.87, Zn at 1.92, Tl at 2.27 Å"}], "unpaired_electrons_tried_in_either_method": [1], "starts": {"HSE06": 1, "r²SCAN": 12}, "largest_force_ev_per_angstrom": 0.019, "relaxed_positions_of_atoms_that_moved_over_0.15_angstrom": {"Ga11": [1.42, 4.33, 7.64], "O32": [10.61, 4.97, 7.43], "O38": [3.71, 0.07, 8.38], "O49": [2.13, 4.89, 6.0], "O69": [5.92, 6.28, 5.84], "O74": [2.57, 5.11, 8.8], "O76": [4.67, 2.73, 8.13], "Tl105": [4.09, 5.58, 6.91]}}, {"charge": "−2", "unpaired_electrons": 0, "carriers": "on or beside the defect", "formation_energy_in_r2scan_ev": 7.09, "correction_included_in_hse06_ev": 0.49, "bonds_of_the_added_Tl": "O at 2.29, O at 2.40, O at 2.48, Zn at 2.76 Å", "unpaired_electrons_tried_in_either_method": [0, 2], "starts": {"HSE06": 1, "r²SCAN": 30}, "largest_force_ev_per_angstrom": 0.029, "relaxed_positions_of_atoms_that_moved_over_0.15_angstrom": {"Ga9": [10.36, 4.36, 5.86], "Ga11": [1.21, 4.29, 7.91], "Ga13": [7.33, 2.99, 5.7], "Ga15": [5.27, 0.88, 8.06], "In17": [2.68, 8.88, 8.05], "O32": [10.35, 4.81, 7.76], "O34": [9.46, 3.77, 1.83], "O38": [3.72, -0.03, 8.42], "O42": [1.51, 2.45, 7.91], "O43": [3.59, 7.68, 6.66], "O48": [5.75, 3.63, 4.93], "O49": [1.36, 4.87, 6.13], "O52": [8.54, 4.41, 5.34], "O56": [-0.09, 4.98, 4.11], "O63": [6.83, 0.44, 8.88], "O64": [1.21, 7.42, 8.72], "O69": [5.95, 6.3, 5.83], "O71": [7.62, 3.14, 7.54], "O74": [2.51, 5.05, 8.89], "O75": [1.04, 10.21, 8.58], "O76": [4.61, 2.61, 8.15], "O82": [3.03, 2.25, 5.19], "Zn97": [4.53, 2.76, 6.26], "Zn102": [2.29, 1.15, 9.39], "Tl105": [3.92, 5.41, 6.74]}}]}